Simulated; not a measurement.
{"formula": "Tl2NdTbS4", "space_group": "P2/m", "property": "effective masses", "method": {"name": "r²SCAN+rVV10 without spin–orbit coupling or phonons, as the bare bands' conductivity masses, averaged over each edge's carriers at 300 K", "program": "Our DFT code and BoltzTraP2 26.3.1", "known_error": "We have no test with 4f electrons in the core, and in our tests against HSE06 with spin–orbit coupling, r²SCAN's mean masses were 8% off for the electrons of 12 semiconductors and 13% off for the holes of nine, which were mostly too light."}, "notes": ["A carrier's mass is the harmonic mean over directions.", "The distance to the next band is the least at one k-point, among the states within 0.1 eV of the edge.", "Real 4f levels, which are left out, can lie within the gap, and then take the place of a band edge.", "Coordinates of k are in the reciprocal axes of the conventional cell.", "The remaining notes are on the crystal's structure and ground state.", "Nd and Tb are calculated as trivalent, with their 4f electrons held in the core, so those moments and levels are left out. Their PAW files are pslibrary's, regenerated with an added f projector that was set by agreement with VASP.", "The gap in r²SCAN+rVV10 is typically 20 to 30% too narrow, by our tests.", "The ground state's values with spin–orbit coupling are our DFT code's without it, plus the changes that VASP finds in r²SCAN, since our DFT code can't add it with our PAW files that hold 4f electrons in the core."], "structure": {"cell": {"a": 7.062, "b": 4.075, "c": 7.805, "beta": 107.53}, "sites": [["Tl", "1a", 0, 0, 0], ["Tl", "1e", 0.5, 0.5, 0], ["Nd", "1f", 0, 0.5, 0.5], ["Tb", "1g", 0.5, 0, 0.5], ["S", "2m", 0.2426, 0, 0.7057], ["S", "2n", 0.2729, 0.5, 0.2975]], "relaxed_in": "r²SCAN+rVV10", "starting_structure": "a calculated one from the Alexandria database"}, "values": {"electron_mass_mₑ": 0.93, "electron_masses_by_direction_mₑ": {"along a": 0.52, "along b": 0.88, "normal to the ab plane": 6.0}, "electron_density_of_states_mass_mₑ": 1.5, "effective_density_of_conduction_states_at_300_K_per_cm3": 4.4e+19, "conduction_bottom_at": "zone-boundary point k = (0.5, 0.5, −0.5)", "distance_to_the_next_conduction_band_eV": 0.07, "hole_mass_mₑ": 0.36, "hole_masses_by_direction_mₑ": {"normal to the ab plane": 0.21, "along b": 0.53, "along a": 0.54}, "hole_density_of_states_mass_mₑ": 0.38, "effective_density_of_valence_states_at_300_K_per_cm3": 5.9e+18, "valence_top_at": "zone-boundary point k = (0, 0, 0.5)", "distance_to_the_next_valence_band_eV": 0.71}, "ground_state": {"method": "r²SCAN+rVV10", "program": "our DFT code", "energy_above_hull_meV_per_atom": 4, "magnetic_order_without_4f_moments": "none"}, "run_times": {"this_property": ["Our DFT code, r²SCAN+rVV10 single point with band energies (8 atoms, 48 k-points, bands at 75 k-points): 25 s on 4 vCPUs (Intel Xeon).", "Our DFT code, r²SCAN+rVV10 single point with band energies, 4 runs (8 atoms, 48 k-points): from 10 s (bands at 320 k-points) to 15 s (bands at 262 k-points) on 16 vCPUs (Intel Xeon), summing to 51 s.", "BoltzTraP2, band interpolation and Boltzmann transport (8 atoms, 5 bands, 577 irreducible k-points): 7 s on 4 vCPUs (AMD EPYC).", "Together these used 16 vCPU-minutes."]}}